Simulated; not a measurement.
{"formula": "Zr2Ni6Si", "space_group": "C2/m", "property": "plasma frequency and Fermi velocity", "method": {"name": "r²SCAN", "program": "The DFT code and BoltzTraP2 26.3.1", "known_error": "In our tests on 28 metals, its plasma frequencies missed the measured ones by 13% in the median and were mostly too high, most of all in the magnets Fe and FeSn, at 1.7 and 2.6 times the measured."}, "notes": ["BoltzTraP2 interpolated the bands from 10814 irreducible k-points. The sums over the Fermi surface are at 300 K, without spin–orbit coupling. The plasma frequency is Drude's, unscreened. All electrons are taken to have one mean free path λ, which isn't calculated. Correlations that make electrons heavier are left out."], "values": {"plasma_frequency_eV": 3.2, "rms_fermi_velocity_1e5_m_per_s": 2.71, "resistivity_times_mean_free_path_1e-16_ohm_m2": 14.0, "lowest_plasma_frequency_eV": 2.86, "highest_plasma_frequency_eV": 3.41, "resistivity_times_mean_free_path_along_best_axis_1e-16_ohm_m2": 12.3, "resistivity_times_mean_free_path_along_worst_axis_1e-16_ohm_m2": 17.5}, "structure": {"cell": {"a": 4.77, "b": 7.962, "c": 6.243, "beta": 104.77}, "sites": [["Zr", "4i", 0.3995, 0, 0.7256], ["Ni", "4e", 0.25, 0.25, 0], ["Ni", "8j", 0.1158, 0.1658, 0.3451], ["Si", "2a", 0, 0, 0]], "relaxed_in": "r²SCAN", "starting_structure": "a calculated one, made by putting other elements into a structure from the Materials Project or the Crystallography Open Database and relaxing it with the learned potential PET-OMat"}, "ground_state": {"method": "r²SCAN", "program": "dft", "energy_above_hull_meV_per_atom": 19, "magnetic_order": "none"}, "notes_on_the_results": {"notes": ["The plasma frequency is 3.41 eV at 10° from the normal to the ab plane, 3.31 along b and 2.86 at 10° from a, with a root mean square of 3.20. On their own k-mesh, these sums have 0.68 states per eV and atom at the Fermi level.", "The resistivity times λ is 12.3 × 10⁻¹⁶ Ω m² at 13° from the normal to the ab plane, 13.3 along b and 17.5 at 13° from a, with a harmonic mean of 14.0."]}, "run_times": {"this_property": ["r²SCAN single point with band energies, 22 runs (9 atoms, 420 k-points): from 12 s (bands at 196 k-points) to 33 s (bands at 1,082 k-points) on 16 vCPUs (AMD EPYC), summing to 8.8 min.", "BoltzTraP2, band interpolation and Boltzmann transport, 3 runs (9 atoms, 6 bands): from 4 s (196 irreducible k-points) to 9 s (1,356 irreducible k-points) on 4 vCPUs (AMD EPYC), summing to 18 s.", "BoltzTraP2, band interpolation and Boltzmann transport, 2 runs (9 atoms, 6 bands): 37 s (3,865 irreducible k-points) and 4.8 min (10,814 irreducible k-points) on 32 vCPUs (AMD EPYC).", "Together these used 5.3 vCPU-hours."]}}